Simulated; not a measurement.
{"title": "HI splitting its H–I bond, from starts over Al and NH, on AlN(10-10), with one NH₂ on each top Al and one H on each top N", "sort": "an etchant's dissociation", "process": "chemical etching, by neutral molecules or atoms in a vacuum, with no ions, light or solvent", "equation": "*NH + HI(g) → I (held as an anion, with a Bader charge of -0.7, near the surface but with no covalent bond to it) + *NH–H", "notation": "A star marks an atom that is bound to the rest of the solid, a dot a dangling bond, and (g) one molecule or atom in the gas.", "surface": "AlN(10-10), with one NH₂ on each top Al and one H on each top N.", "molecules": ["HI, hydrogen iodide"], "series": [{"series": "A molecule parts over two of the surface's atoms (the proton's relay: none; the surface: AlN(10-10), with one NH₂ on each top Al and one H on each top N; the atoms to which its halves are drawn: Al and NH)", "what_changes": "the etchant", "here": "HI"}, {"series": "A molecule parts over two of the surface's atoms (the etchant: HI; the proton's relay: none; the atoms to which its halves are drawn: a cation and NH)", "what_changes": "the surface and its site", "here": "AlN(10-10), with one NH₂ on each top Al and one H on each top N; Al and NH"}], "method": {"slab": "The slab was cut from the bulk crystal, with 4 bilayers and the same ending on its back. That and the lowest 2 bilayers are held. The best arrangements from annealing with the learned potential PET-MAD-S were at most 0.01 eV lower in DFT. For this record DFT relaxed all but the 72 held atoms of the slab's 144 (Al₄₈N₆₀H₃₆), in a periodic cell of 10.56 by 9.95 Å at 118° (0.93 nm²) that is 27.5 Å high. The cell's sides and the held atoms' places were set beforehand, with our DFT code, another plane-wave PAW code.", "dft": "Plane-wave PAW DFT in VASP 6.6.1, with a cutoff of 500 eV, the Γ point alone, Gaussian smearing of 0.01 eV and a dipole correction. Each gas is one molecule in a box, at the same cutoff. The PAW datasets are VASP's Al, H_GW, I and N_GW_new, whose projectors are applied in real space on slabs. Structures were converged on r²SCAN+rVV10's own forces, to 0.03 eV/Å unless a doubt says otherwise, by our optimiser, in which a learned potential only chooses the next point. Each energy is then a single point from a fresh start, with its total moment held at a whole number. Where a closed shell on a slab had orbitals that polarise easily, or a narrow gap, a start with opposed moments was tried too, and a triplet if that won, if the gap was narrow or, in r²SCAN+rVV10, if one atom had filled and empty levels close together. A molecule with a small gap was tried at other total moments. Other methods began from r²SCAN+rVV10's moments, and on a slab kept an open shell's total. The lowest state is given, and that search can miss a lower one. The values in HSE06-D3(BJ), rev-vdW-DF2 and RPBE are such single points on r²SCAN+rVV10's structures, and not those methods' own minima or saddles. RPBE has no dispersion term, so can put a state that dispersion binds, as it does a large adsorbed molecule, far too high. Short launches in RPBE start each run, seed its spins, and print the charges of r²SCAN+rVV10's orbitals, which they then hold still. Their energies and forces, of which VASP can warn, aren't used. HSE06's exact exchange is on VASP's coarser grid (PRECFOCK = Fast), which by an estimate puts about 1% of such cases off by 0.02 to 0.05 eV, or over 10% of a small value.", "search": "Paths were searched with the potential PET-MAD (PET-MAD-S 1.6, learned from r²SCAN without spin), with D3(BJ) added. From 6 choices of reacting atoms it relaxed 240 poses with the bonds half made, tried to climb from 48 of them to saddles, and drove the bonds from 78 other starts, and found 0 paths. The choices were of these sorts: over two bonded atoms; over two atoms that aren't bonded. A path, or another reaction altogether, may exist. Beside those counts, a second search from 40 new starts, with another learned potential, offered DFT no further path.", "zero_point_terms": "They are harmonic, from the vibrations of 12 atoms at and around the reacting bonds, with all the others held. DFT's are from central differences of 0.03 Å, which soften the turning of an X–H, so that a free H₂'s or HF's reads up to about 200i cm⁻¹. "}, "known_errors": ["This sort of step hasn't been checked against measurements. Where 17 saddles from the same search were set against experiments, mostly for small molecules on silicon and metals, r²SCAN+rVV10's energy from the gas was off by 0.38 eV on average (70% of their mean size), and too low in 16. These checks, and any counts of repeated searches, are from calculations in our DFT code, another code. The quickest 26 of 28 steps that were searched afresh in both codes had the same sort of outcome, though in one a search found only a part of the path. Their r²SCAN+rVV10 barriers and other energies differed by a mean 0.018 eV (under 2%), and by at most 0.05 eV but for two reaction energies (0.13 and 0.28 eV), whose searches probably found different products. The other 2 weren't compared.", "In a random 44 steps with a whole barrier, a harder search from another seed moved that by a mean 0.04 eV (3%), and lowered no highest saddle by over 0.05 eV, but in two it found only a barrier 0.3 or 0.5 eV (5 or 48%) higher. Of eight with a partial or stray path, it lowered one by 1.05 eV (75% of those barriers' mean). Of 11 with no barrier, it gave a saddle in one. ", "Energies are electronic ones, extrapolated to no smearing, with no zero-point, thermal or entropy terms and no spin–orbit coupling. They hold for this slab and coverage, and the slab's size wasn't varied for this case."], "doubts": ["Some of these results are doubtful; see the notes after them."], "reacting_bonds": {"mechanism_searched": "The molecule's I is drawn towards Al, but may end elsewhere. Its H goes to NH.", "where_the_product's_search_began": "over two bonded atoms", "bonds_to_form": ["N91–H146"], "bonds_to_break": ["I145–H146"], "pairs_that_the_search_drew_together": ["Al85–I145"]}, "outcome": "No path for this step was found, so the barrier is unknown. The search ended thus: “The search with the potential found no path.” The product is the lowest that a separate search with the potential found, relaxed by DFT.", "values": [{"quantity": "barrier", "definition": "No path was found.", "eV": null}, {"quantity": "reaction energy, with further reactions", "definition": "The energy of the surface after the step less that of the reactants apart. It's negative where the step releases energy. It isn't that of the equation as written, since other bonds have changed too (in the surface after the step, N91–H115 parted).", "eV": {"r²SCAN+rVV10": -1.69, "HSE06-D3(BJ)": -1.89, "rev-vdW-DF2": -1.57, "RPBE": -1.02}, "agreement": "The slab's 3 methods with dispersion agree on the sign, and span 0.32 eV, or 19% of r²SCAN+rVV10's value. RPBE, without dispersion, has the same sign as r²SCAN+rVV10.", "zero_point_term_to_add_eV": {"r²SCAN+rVV10": 0.19}}], "states": {"about": "All of these are r²SCAN+rVV10's, unless a key names another method. An atom's number is its place in the cell, and a bonded neighbour is any atom within about 1.3 times the sum of the covalent radii, which at a saddle can be a mere contact. Energies count from the surface before the step, with any arriving gas far away. Stiff vibrations are the harmonic ones above 1300 cm⁻¹, of the atoms around the reacting bonds alone. A slab's gap and edges are those of the whole thin slab at its k-points, surface states and underside included, so they aren't the material's own. Where a molecule has no bound empty level, its LUMO is a state of its box. The dipole is the whole cell's, and is positive where its positive end is on top. Bader's charges are from VASP's smooth valence density, in basins that critic2 found, and in tests lay up to 0.23 e from those of our DFT code (about 6% of Si's, and 10% of H's). ", "in_order": [{"state": "the surface before the step", "is": "a minimum", "stiff_vibrations_per_cm": [1570, 3288, 3459, 3555], "bonded_neighbours_Å": {"Al85": "N97 1.83, N81 1.89, N91 1.90, N79 1.90", "N91": "H115 1.03, Al74 1.88, Al76 1.88, Al85 1.90"}, "bader_charges_e": {"Al85": 2.42, "N91": -2.08}, "gap_eV": {"r²SCAN+rVV10": 4.14, "HSE06-D3(BJ)": 4.91}, "band_edges_from_the_vacuum_eV": {"r²SCAN+rVV10": {"highest_filled": -5.28, "lowest_empty": -1.14}, "HSE06-D3(BJ)": {"highest_filled": -5.93, "lowest_empty": -1.01}}, "dipole_e_Å": 0.0}, {"state": "the arriving gas", "is": "a molecule of HI", "lengths_Å": {"I145–H146": 1.61}, "stiff_vibrations_per_cm": [2345], "bonded_neighbours_Å": {"I145": "H146 1.61", "H146": "I145 1.61"}, "bader_charges_e": {"I145": 0.04, "H146": -0.04}, "homo_lumo_gap_eV": {"r²SCAN+rVV10": 5.61, "HSE06-D3(BJ)": 6.2}}, {"state": "the surface after the step", "is": "a minimum", "energy_eV": -1.69, "lengths_Å": {"N91–H146": 1.03, "I145–H146": 2.83, "Al85–I145": 4.22}, "stiff_vibrations_per_cm": [1575, 2902, 3243, 3400, 3504], "bonded_neighbours_Å": {"Al85": "N97 1.83, N81 1.89, N79 1.90, N91 1.91", "N91": "H146 1.03, Al76 1.88, Al74 1.88, Al85 1.91", "I145": "none", "H146": "N91 1.03"}, "bader_charges_e": {"Al85": 2.41, "N91": -2.09, "I145": -0.72, "H146": 0.44, "sum over the atoms from the gas": -0.28}, "gap_eV": {"r²SCAN+rVV10": 3.35, "HSE06-D3(BJ)": 3.84}, "band_edges_from_the_vacuum_eV": {"r²SCAN+rVV10": {"highest_filled": -5.91, "lowest_empty": -2.57}, "HSE06-D3(BJ)": {"highest_filled": -6.35, "lowest_empty": -2.51}}, "dipole_e_Å": -0.76, "other_bonds_since_the_reactants": "N100–H115 formed, and N91–H115 parted"}]}, "structures": {"about": "Positions in Å of the reacting groups and the atoms that hold them, with the vacuum along +z. The minima and saddles are r²SCAN+rVV10's. The slab is periodic in its plane, so two bonded atoms may be printed a cell apart.", "the surface before the step": "Al74 -4.70 8.79 16.58; Al76 -1.96 10.26 16.58; N79 -3.23 6.07 16.61; N81 -0.49 7.53 16.61; Al85 -2.12 7.30 17.54; N91 -3.03 8.96 17.42; N97 -1.75 6.82 19.26; H115 -3.24 9.33 18.36", "the surface after the step": "Al74 -4.69 8.77 16.60; Al76 -1.97 10.25 16.60; N79 -3.23 6.07 16.60; N81 -0.48 7.54 16.59; Al85 -2.11 7.27 17.53; N91 -3.02 8.95 17.46; N97 -1.67 6.65 19.19; H115 -4.18 10.53 19.78; I145 -4.23 8.43 21.00; H146 -3.20 9.12 18.46"}, "notes_on_the_results": {"doubts": ["By the surface after the step, N91–H115 parted too. The search didn't ask for that, and the energies include it."]}, "run_times": ["search for the step's paths with the learned potential PET-MAD and D3(BJ), 2 runs (146 atoms): 7,960 to 11,868 s each on 16 vCPUs (AMD EPYC).", "starts for a second search with the learned potential PET-MAD and D3(BJ), 2 runs (146 atoms): 296 to 586 s each on 8 vCPUs (AMD EPYC, Intel Xeon).", "searches for saddles and their ends with a learned potential, and not DFT, 2 runs (146 atoms): 56 to 80 s each on one shared H100.", "search for the lowest product with the learned potential PET-MAD and D3(BJ) (146 atoms): 540 s on 16 vCPUs (AMD EPYC).", "r²SCAN+rVV10 relaxation in VASP, with the learned potential PET-MAD choosing the steps, 2 runs (144 to 146 atoms): 349 to 510 s each on 32 vCPUs (AMD EPYC).", "r²SCAN+rVV10 single point in VASP, after a rough start in RPBE, 2 runs (144 to 146 atoms): 190 to 250 s each on 32 vCPUs (AMD EPYC).", "r²SCAN+rVV10 relaxation of a molecule in VASP, with the learned potential PET-MAD choosing the steps (2 atoms): 52 s on 8 vCPUs (AMD EPYC).", "r²SCAN+rVV10 single point of a molecule in VASP, after a rough start in RPBE (2 atoms): 125 s on 8 vCPUs (AMD EPYC).", "rev-vdW-DF2 single point of a molecule in VASP, after a rough start in RPBE (2 atoms): 33 s on 8 vCPUs (AMD EPYC).", "RPBE single point of a molecule in VASP, after a rough start in RPBE (2 atoms): 17 s on 8 vCPUs (AMD EPYC).", "HSE06-D3(BJ) single point of a molecule in VASP, after a rough start in RPBE (2 atoms): 26 s on 8 vCPUs (AMD EPYC).", "rev-vdW-DF2 single point in VASP, after a rough start in RPBE, 2 runs (144 to 146 atoms): 126 to 136 s each on 16 vCPUs (AMD EPYC).", "RPBE single point in VASP, after a rough start in RPBE, 2 runs (144 to 146 atoms): 156 to 160 s each on 16 vCPUs (AMD EPYC).", "HSE06-D3(BJ) single point in VASP, after a rough start in RPBE, 2 runs (144 to 146 atoms): 353 to 654 s each on 32 vCPUs (AMD EPYC, Intel Xeon).", "r²SCAN+rVV10 force constants by finite differences in VASP, 2 runs (144 to 146 atoms): 4,172 to 4,588 s each on 32 vCPUs (AMD EPYC, Intel Xeon).", "r²SCAN+rVV10 force constants by finite differences in VASP (2 atoms): 300 s on 8 vCPUs (AMD EPYC)."]}